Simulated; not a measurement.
{"formula": "Cs5PtBi2", "space_group": "R-3m", "property": "Bader charges", "method": {"name": "r²SCAN+rVV10, with Bader's analysis of the density", "program": "our DFT code", "known_error": "In our tests on over 100 crystals, our DFT code's and VASP's mean charges of an element differed by 0.01 e in the median, and by about 0.3 e at most, in perchlorates, where our DFT code's match a calculation with all the electrons."}, "notes": ["Sites are numbered by element in the order of the structure's list, and are given only where an element's atoms differ by 0.05 e or more.", "A Bader charge is not an oxidation state: in a salt it's usually smaller, and in an alloy it also counts how the atoms share the space.", "Our own script averages the atoms' charges, and gives any maximum of the density on a bond between two like atoms of a non-metal or metalloid to those atoms.", "Electrons between the atoms, as in an electride, count as an atom's unless the density has a maximum there.", "The values leave out spin–orbit coupling.", "The remaining notes are on the crystal's structure and ground state.", "The ground state's two gaps alone don't show whether spin–orbit coupling has inverted the bands.", "r²SCAN+rVV10 can give a metal moments that are too large, or that the real one lacks, and can choose the wrong order."], "caution": "The crystal's structure or ground state is in some doubt; see the notes after the results.", "structure": {"cell": {"a": 6.403, "c": 30.063}, "sites": [["Cs", "3a", 0, 0, 0], ["Cs", "6c", 0, 0, 0.1441], ["Cs", "6c", 0, 0, 0.2807], ["Pt", "3b", 0, 0, 0.5], ["Bi", "6c", 0, 0, 0.4115]], "relaxed_in": "r²SCAN+rVV10", "starting_structure": "a calculated one from the Alexandria database"}, "values": {"mean_charges_e": {"Cs": 0.65, "Pt": -1.03, "Bi": -1.11}, "charges_of_unlike_sites_e": {"Cs1": 0.64, "Cs2": 0.7, "Cs3": 0.61}, "mean_basin_volumes_Å3": {"Cs": 40.7, "Pt": 37.9, "Bi": 57.2}}, "ground_state": {"method": "r²SCAN+rVV10", "program": "our DFT code", "energy_above_hull_meV_per_atom": 34, "magnetic_order": "antiferromagnetic", "kind_of_order_is_decided_in_this_method": false}, "notes_on_the_results": {"notes": ["The remaining notes are on the crystal's structure and ground state.", "The magnetic order is undecided, since the lowest states are too close to rank with confidence."]}, "run_times": {"this_property": ["Our DFT code, r²SCAN+rVV10 single point with Bader charges (16 atoms, 128 k-points, spin-polarised): 77 s on 16 vCPUs (Intel Xeon)."]}}